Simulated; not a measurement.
{"series": "the reactions of one O vacancy (at O103, a vacancy of O) in a stack of amorphous Al₂O₃ on β-Ga₂O₃(-201), by the reagent", "what_changes": "the reagent", "about": "These values are gathered from the members' own records, and the series may have further members that aren't given here. A pair of members is compared in the methods that have both. The methods disagree on it if two put it in opposite orders, each by more than any stated margin, and it's otherwise too close to tell if one is within that margin. Signs are counted likewise. A percentage is null where the mean size is within the margin. Agreement between methods doesn't show that they're right.", "quantities": [{"quantity": "the barrier from the start, in eV", "methods_and_checks": ["Plane-wave PAW DFT, with waves that fade out about a cutoff of 510 eV and end at 561, the one k-point (¼, ¼, ¼) and 0.01 eV of Gaussian smearing. A learned potential proposed each route, and r²SCAN and HSE06 each relaxed its ends and its elastic band, unless a member's note says otherwise. The other hybrids are single points on HSE06's path, and the other functionals on r²SCAN's. Each member has its own lowest route, so the partner atoms can differ, as well as what the series changes. A route has a start and an end. Each is this route's own local minimum, with the reactants or the products side by side, and their lowest form can lie well under it. Against 10 measured activation energies of H₂'s reaction with dangling bonds and of the H's loss, with zero-point terms, HSE06 was 0.35 eV off on average (16% of their size). That missed our marks, but beat predicting no change between like cases. The others' mean misses were: HISS 0.36 eV (17%), r²SCAN 0.39 eV (18%). At the Si and Ge of a channel, its barriers counted from H₂ in the gas were on average 0.33 eV too low (21%), and its energies to free an H atom 0.48 eV too high (18%). Some of the measured barriers count from H₂ dissolved in the oxide, which could move that first error by 0.1 eV (6%) either way. Those are all in Si, SiGe, SiC or SiO₂, and no other material's, passivant's or step's energy was checked. On amorphous Al₂O₃ on β-Ga₂O₃(-201): The Al₂O₃ has partly ordered, following the crystal, with its O in five planes, so it is no true glass, though its band edges are taken as the glass's."], "members": [{"member": "H that leaves", "note": "The step is H in the O vacancy → the vacancy + H on a nearby anion, in a cell of charge +1. In r²SCAN another route's end, with the products placed otherwise, lies 0.90 eV under this one's, so the barrier from there is that much higher.", "HSE06": 2.42, "HISS": 2.7, "r²SCAN": 2.43}, {"member": "a proton that strips its H", "note": "The step is H in the O vacancy + H on a nearby anion → the vacancy + H₂, in a cell of charge +2.", "HSE06": 1.68, "HISS": 1.73, "r²SCAN": 1.62}], "agreement": {"margin": 0.05, "all methods": {"on_each_member's_sign": {"agree": 2, "disagree": 0}, "on_each_pair's_order": {"agree": 1, "disagree": 0}}, "HISS against HSE06": {"on_each_member's_sign": {"agree": 2, "disagree": 0}, "on_each_pair's_order": {"agree": 1, "disagree": 0}, "mean_difference": 0.165, "mean_absolute_difference_as_percent_of_the_mean_size": 8.0, "mean_absolute_difference_in_changes_between_members_as_percent_of_their_mean_size": 31.1}, "r²SCAN against HSE06": {"on_each_member's_sign": {"agree": 2, "disagree": 0}, "on_each_pair's_order": {"agree": 1, "disagree": 0}, "mean_difference": -0.025, "mean_absolute_difference_as_percent_of_the_mean_size": 1.7, "mean_absolute_difference_in_changes_between_members_as_percent_of_their_mean_size": 9.5}}}, {"quantity": "the reverse barrier, in eV", "methods_and_checks": ["Plane-wave PAW DFT, with waves that fade out about a cutoff of 510 eV and end at 561, the one k-point (¼, ¼, ¼) and 0.01 eV of Gaussian smearing. A learned potential proposed each route, and r²SCAN and HSE06 each relaxed its ends and its elastic band, unless a member's note says otherwise. The other hybrids are single points on HSE06's path, and the other functionals on r²SCAN's. Each member has its own lowest route, so the partner atoms can differ, as well as what the series changes. A route has a start and an end. Each is this route's own local minimum, with the reactants or the products side by side, and their lowest form can lie well under it. Against 10 measured activation energies of H₂'s reaction with dangling bonds and of the H's loss, with zero-point terms, HSE06 was 0.35 eV off on average (16% of their size). That missed our marks, but beat predicting no change between like cases. The others' mean misses were: HISS 0.36 eV (17%), r²SCAN 0.39 eV (18%). At the Si and Ge of a channel, its barriers counted from H₂ in the gas were on average 0.33 eV too low (21%), and its energies to free an H atom 0.48 eV too high (18%). Some of the measured barriers count from H₂ dissolved in the oxide, which could move that first error by 0.1 eV (6%) either way. Those are all in Si, SiGe, SiC or SiO₂, and no other material's, passivant's or step's energy was checked. On amorphous Al₂O₃ on β-Ga₂O₃(-201): The Al₂O₃ has partly ordered, following the crystal, with its O in five planes, so it is no true glass, though its band edges are taken as the glass's."], "members": [{"member": "H that leaves", "note": "The step is H in the O vacancy → the vacancy + H on a nearby anion, in a cell of charge +1. In r²SCAN another route's end, with the products placed otherwise, lies 0.90 eV under this one's, so the barrier from there is that much higher.", "HSE06": 0.43, "HISS": 0.61, "r²SCAN": 0.33}, {"member": "a proton that strips its H", "note": "The step is H in the O vacancy + H on a nearby anion → the vacancy + H₂, in a cell of charge +2.", "HSE06": 0.98, "HISS": 0.99, "r²SCAN": 0.98}], "agreement": {"margin": 0.05, "all methods": {"on_each_member's_sign": {"agree": 2, "disagree": 0}, "on_each_pair's_order": {"agree": 1, "disagree": 0}}, "HISS against HSE06": {"on_each_member's_sign": {"agree": 2, "disagree": 0}, "on_each_pair's_order": {"agree": 1, "disagree": 0}, "mean_difference": 0.095, "mean_absolute_difference_as_percent_of_the_mean_size": 13.5, "mean_absolute_difference_in_changes_between_members_as_percent_of_their_mean_size": 30.9}, "r²SCAN against HSE06": {"on_each_member's_sign": {"agree": 2, "disagree": 0}, "on_each_pair's_order": {"agree": 1, "disagree": 0}, "mean_difference": -0.05, "mean_absolute_difference_as_percent_of_the_mean_size": 7.1, "mean_absolute_difference_in_changes_between_members_as_percent_of_their_mean_size": 18.2}}}, {"quantity": "the reaction energy, in eV", "methods_and_checks": ["Plane-wave PAW DFT, with waves that fade out about a cutoff of 510 eV and end at 561, the one k-point (¼, ¼, ¼) and 0.01 eV of Gaussian smearing. A learned potential proposed each route, and r²SCAN and HSE06 each relaxed its ends and its elastic band, unless a member's note says otherwise. The other hybrids are single points on HSE06's path, and the other functionals on r²SCAN's. Each member has its own lowest route, so the partner atoms can differ, as well as what the series changes. A route has a start and an end. Each is this route's own local minimum, with the reactants or the products side by side, and their lowest form can lie well under it. Against 10 measured activation energies of H₂'s reaction with dangling bonds and of the H's loss, with zero-point terms, HSE06 was 0.35 eV off on average (16% of their size). That missed our marks, but beat predicting no change between like cases. The others' mean misses were: HISS 0.36 eV (17%), r²SCAN 0.39 eV (18%). At the Si and Ge of a channel, its barriers counted from H₂ in the gas were on average 0.33 eV too low (21%), and its energies to free an H atom 0.48 eV too high (18%). Some of the measured barriers count from H₂ dissolved in the oxide, which could move that first error by 0.1 eV (6%) either way. Those are all in Si, SiGe, SiC or SiO₂, and no other material's, passivant's or step's energy was checked. On amorphous Al₂O₃ on β-Ga₂O₃(-201): The Al₂O₃ has partly ordered, following the crystal, with its O in five planes, so it is no true glass, though its band edges are taken as the glass's."], "members": [{"member": "H that leaves", "note": "The step is H in the O vacancy → the vacancy + H on a nearby anion, in a cell of charge +1. In r²SCAN another route's end, with the products placed otherwise, lies 0.90 eV under this one's, so the barrier from there is that much higher.", "HSE06": 1.99, "HISS": 2.09, "r²SCAN": 2.1}, {"member": "a proton that strips its H", "note": "The step is H in the O vacancy + H on a nearby anion → the vacancy + H₂, in a cell of charge +2.", "HSE06": 0.71, "HISS": 0.74, "r²SCAN": 0.64}], "agreement": {"margin": 0.05, "all methods": {"on_each_member's_sign": {"agree": 2, "disagree": 0}, "on_each_pair's_order": {"agree": 1, "disagree": 0}}, "HISS against HSE06": {"on_each_member's_sign": {"agree": 2, "disagree": 0}, "on_each_pair's_order": {"agree": 1, "disagree": 0}, "mean_difference": 0.065, "mean_absolute_difference_as_percent_of_the_mean_size": 4.8, "mean_absolute_difference_in_changes_between_members_as_percent_of_their_mean_size": 5.5}, "r²SCAN against HSE06": {"on_each_member's_sign": {"agree": 2, "disagree": 0}, "on_each_pair's_order": {"agree": 1, "disagree": 0}, "mean_difference": 0.02, "mean_absolute_difference_as_percent_of_the_mean_size": 6.7, "mean_absolute_difference_in_changes_between_members_as_percent_of_their_mean_size": 14.1}}}]}